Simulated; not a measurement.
{"formula": "YVO4", "space_group": "P4/nbm", "property": "orbital make-up of the electronic states", "method": {"name": "r²SCAN, with Löwdin's projections of the states", "program": "our DFT code", "known_error": "In our tests on 61 crystals, our DFT code and VASP agreed within 0.05 eV on a centre and 1 point on a share nine times in ten, but another choice of orbitals often changes a share by 10 to 60% of itself, and typically moves a centre by 0.1 eV, or by 0.3 for an early metal's d and 0.7 for a metal's p."}, "notes": ["Our DFT code projects the states on free atoms' orbitals, made orthogonal by Löwdin's method, and our own script averages over energy, so counts and shares are approximate.", "A shell's centre is the mean energy of the middle 80% of its filled states, over all its element's atoms, and its marks are the means around their 10% and 90% points. Its count includes its share of the bonds, so a formally empty shell has one too.", "What a shell has below the lowest energy that is counted, as in the 2s bands of N, O and F, is left out, so its count can be short.", "Energies are from the valence-band top, and states are counted down to −12 eV. A shell may have gaps between its marks, so its centre is a mean and needn't be a level. Weight in a distant band can pull a mark far out, and the centre too.", "The shares of the highest filled and the lowest empty state are means over any states that are degenerate with them. Those within 0.3 eV can differ, since a flatter band nearby can outweigh that state.", "The rest of the states lies in shells that aren't named, such as most elements' outer s, or in no orbital, as between the atoms. Most metals' empty p shells aren't projected on, so their neighbours' counts and shares take in part of that weight.", "The d shell of Y is wide enough to take in part of the neighbours' states, so its weight in the filled states can be too high.", "The remaining notes are on the crystal's structure and ground state.", "In our tests on thirteen oxides of pentavalent V, the gap in r²SCAN was from 13% narrower than the measured one to 30% wider, and more often wider."], "structure": {"origin_choice": 2, "cell": {"a": 5.442, "c": 4.735}, "sites": [["Y", "2a", 0.25, 0.25, 0], ["V", "2d", 0.75, 0.25, 0.5], ["O", "8m", 0.0795, 0.9205, 0.2618]], "relaxed_in": "r²SCAN", "starting_structure": "a calculated one from the Open Quantum Materials Database"}, "values": {"filled_shells": {"Y 4d": {"electrons_per_atom": 1.1, "centre_eV": -3.23, "lower_mark_eV": -4.5, "upper_mark_eV": -1.1}, "V 3d": {"electrons_per_atom": 2.9, "centre_eV": -3.59, "lower_mark_eV": -4.6, "upper_mark_eV": -2.1}, "O 2p": {"electrons_per_atom": 4.8, "centre_eV": -2.5, "lower_mark_eV": -4.3, "upper_mark_eV": -0.5}}, "shares_within_0.3_eV_of_the_valence_band_top_percent": {"O 2p": 95, "Y 4d": 2, "V 3d": 1, "the rest": 1}, "shares_within_0.3_eV_of_the_conduction_band_bottom_percent": {"V 3d": 73, "O 2p": 17, "Y 4d": 8, "the rest": 2}, "shares_of_the_highest_filled_state_percent": {"O 2p": 99, "the rest": 1}, "shares_of_the_lowest_empty_state_percent": {"V 3d": 73, "Y 4d": 16, "O 2p": 9, "the rest": 2}}, "ground_state": {"method": "r²SCAN", "program": "our DFT code", "energy_above_hull_meV_per_atom": 77, "magnetic_order": "none"}, "notes_on_the_results": {"notes": ["The remaining notes are on the crystal's structure and ground state.", "The crystal's relaxation began in space group P2/c with 12 atoms in the primitive cell, and ended within 0.03 Å of the higher symmetry of space group P4/nbm.", "The crystal lies 77 meV per atom above another structure of this formula, a measured one (COD 9009764) in space group I4_1/amd."]}, "run_times": {"this_property": ["Our DFT code, r²SCAN single point with density of states (12 atoms, 150 k-points, 1,200-point k-mesh for the density of states): 12 s on 16 vCPUs (AMD EPYC)."]}}